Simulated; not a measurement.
{"formula": "La2Pt2GeAs", "space_group": "P-6m2", "property": "plasma frequency and Fermi velocity", "method": {"name": "r²SCAN", "program": "The DFT code and BoltzTraP2 26.3.1", "known_error": "In our tests on 28 metals, its plasma frequencies missed the measured ones by 13% in the median and were mostly too high, most of all in the magnets Fe and FeSn, at 1.7 and 2.6 times the measured."}, "notes": ["BoltzTraP2 interpolated the bands from 288 irreducible k-points. The sums over the Fermi surface are at 300 K, without spin–orbit coupling. The plasma frequency is Drude's, unscreened. All electrons are taken to have one mean free path λ, which isn't calculated. Correlations that make electrons heavier are left out."], "values": {"plasma_frequency_eV": 3.21, "rms_fermi_velocity_1e5_m_per_s": 4.28, "resistivity_times_mean_free_path_1e-16_ohm_m2": 22.5, "lowest_plasma_frequency_eV": 2.0, "highest_plasma_frequency_eV": 3.67, "resistivity_times_mean_free_path_along_best_axis_1e-16_ohm_m2": 19.3, "resistivity_times_mean_free_path_along_worst_axis_1e-16_ohm_m2": 34.2}, "structure": {"cell": {"a": 4.35, "c": 8.347}, "sites": [["La", "2g", 0, 0, 0.249], ["Pt", "1c", "1/3", "2/3", 0], ["Pt", "1f", "2/3", "1/3", 0.5], ["Ge", "1d", "1/3", "2/3", 0.5], ["As", "1e", "2/3", "1/3", 0]], "relaxed_in": "r²SCAN", "starting_structure": "a calculated one from the Open Quantum Materials Database"}, "ground_state": {"method": "r²SCAN", "program": "dft", "energy_above_hull_meV_per_atom": 15, "magnetic_order": "none"}, "notes_on_the_results": {"notes": ["The plasma frequency is 3.67 eV in the ab plane and 2.00 along c, with a root mean square of 3.21. On their own k-mesh, these sums have 0.49 states per eV and atom at the Fermi level.", "The resistivity times λ is 19.3 × 10⁻¹⁶ Ω m² in the ab plane and 34.2 along c, with a harmonic mean of 22.5."]}, "run_times": {"this_property": ["r²SCAN single point with band energies, 2 runs (6 atoms, 405 k-points): 21 s (bands at 64 k-points) and 25 s (bands at 135 k-points) on 4 vCPUs (AMD EPYC).", "r²SCAN single point with band energies, 3 runs (6 atoms, 405 k-points): from 12 s (bands at 288 k-points) to 16 s (bands at 320 k-points) on 16 vCPUs (AMD EPYC), summing to 42 s.", "BoltzTraP2, band interpolation and Boltzmann transport, 3 runs (6 atoms, 5 bands): from 4 s (64 irreducible k-points) to 6 s (288 irreducible k-points) on 4 vCPUs (AMD EPYC), summing to 14 s.", "Together these used 15 vCPU-minutes."]}}